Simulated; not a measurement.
{"formula": "CdSeO3", "space_group": "Pnma", "property": "relaxed structure and formation energy", "method": {"name": "r²SCAN", "program": "dft", "known_error": "On oxides and halides in our tests, it missed measured formation enthalpies by 0.07 eV per atom and volumes by 1% on average. Its competing phases and elements may have used any of our builds. Put on one zero, their energies agreed within 0.13 meV per atom in nine of ten, but about one magnetic run in fifty ended in another state."}, "notes": ["A learned potential took the relaxation's first steps, and DFT finished it. No distortion of lower symmetry was looked for, except any that an order of spins or orbitals brings, so the crystal may be unstable against one.", "The hull is built from a list of measured and predicted phases of these elements, in the same method. Most of those were relaxed by a learned potential and then loosely by DFT, which in a few left the potential's cell as it was.", "A label such as O1 counts that element's sites, in the structure's order.", "The formation energy is relative to hcp Cd, trigonal Se and O₂ molecules.", "The gap in r²SCAN is typically 20 to 30% too narrow, by our tests."], "structure": {"cell": {"a": 6.325, "b": 8.119, "c": 5.306}, "sites": [["Cd", "4a", 0, 0, 0], ["Se", "4c", 0.0293, 0.25, 0.4831], ["O", "4c", 0.0893, 0.25, 0.7971], ["O", "8d", 0.175, 0.0872, 0.3693]], "relaxed_in": "r²SCAN", "before_relaxation": {"source": "a measured one from the Crystallography Open Database", "space_group": "Pnma", "cell": {"a": 6.277, "b": 8.085, "c": 5.294}, "sites": [["Cd", "4a", 0, 0, 0], ["Se", "4c", 0.0291, 0.25, 0.4836], ["O", "4c", 0.0904, 0.25, 0.7976], ["O", "8d", 0.1743, 0.0871, 0.3692]]}}, "values": {"formation_energy_eV_per_atom": -1.119, "energy_above_hull_meV_per_atom": 0, "cohesive_energy_eV_per_atom": 3.54, "band_gap_eV": 3.79, "gap_is_direct": false, "least_direct_gap_eV": 3.94, "density_g_per_cm3": 5.84, "volume_Å3_per_atom": 13.62, "magnetic_order": "none", "dimensions_of_bonding": 3, "is_polar": false, "nearest_neighbours_Å": {"Se–O": 1.71, "Cd–O": 2.28}, "neighbours": {"Cd": "6 O (2 at 2.28, 2 at 2.36 and 2 at 2.37 Å) [CdO₆ octahedron, angles 85 to 95°]", "Se": "3 O (1 at 1.71 and 2 at 1.72 Å) [SeO₃ trigonal pyramid]", "O1": "1 Se at 1.71 Å and 2 Cd at 2.37 Å", "O2": "1 Se at 1.72 Å and 2 Cd at 2.28 and 2.36 Å"}, "lowest_mixture_of_other_formulas": [{"formula": "Cd3(SeO3)2(SeO4)", "space_group": "P2_1", "share_of_atoms": 0.96, "formation_energy_eV_per_atom": -1.075, "structure_is_from": "the Materials Project"}, {"formula": "CdSe", "space_group": "P6_3mc", "share_of_atoms": 0.04, "formation_energy_eV_per_atom": -0.765, "structure_is_from": "the Materials Project"}], "energy_above_that_mixture_meV_per_atom": -57}, "measured": ["Measured at 298 K: a = 6.277 Å, b = 8.085 Å and c = 5.294 Å (Valkonen, Acta Crystallographica C, 1994; COD 2009816). The relaxed volume is 1.4% larger. In the measured cell, the relaxed fractional coordinates put every atom within 0.01 Å of its measured place.", "Measured on CdSeO3 (phase not stated): formation enthalpy -137.5 kcal/mol (298 K).", "Measured on CdSeO3 (phase not stated): formation enthalpy -1.213 eV/atom (single crystal, 298.15 K, mean for alpha and beta polymorphs, solution calorimetry).", "Measured on CdSeO3 (phase not stated): formation enthalpy -576.6 kJ/mol (298 K).", "Measured: volume 13.43 Å³/atom (298 K, diffraction)."], "notes_on_the_results": {"notes": ["Through its 6 O, Cd shares corners with 6 Cd (Cd–O–Cd 118 to 126°) and 6 Se. Through its 3 O, Se shares corners with 6 Cd.", "Another structure of this formula, a measured one (COD 2009817) in space group P2_1/c, lies 3 meV per atom above the crystal, which counts as a tie, and its volume is about 16% larger.", "The relaxed crystal is itself among the listed phases, one from the Materials Project, and the Materials Project or the COD lists a sample in its space group.", "No moments survive from a start with parallel spins.", "The band gap is indirect, from the zone-boundary point k = (0, 0.5, 0) to a point near k = (0.27, 0, 0). The least direct gap lies at a point near k = (0.2, 0, 0). Here k is in the reciprocal axes of the conventional cell."]}, "run_times": {"relaxation_and_ground_state": ["r²SCAN single point, 2 runs (20 atoms): 21 s (36 k-points, spin-polarised) and 22 s (144 k-points) on 4 vCPUs (AMD EPYC).", "r²SCAN relaxation (20 atoms, 36 k-points, 5 steps): 16 s on 4 vCPUs (AMD EPYC).", "r²SCAN single point with band energies (20 atoms, 36 k-points, bands at 73 k-points): 12 s on 16 vCPUs (AMD EPYC).", "r²SCAN single point with band energies (20 atoms, 36 k-points, bands at 18 k-points): 15 s on 4 vCPUs (AMD EPYC).", "Together these used 8.1 vCPU-minutes."]}}